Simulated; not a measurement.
{"formula": "Li2LaNpF8", "space_group": "I-4", "property": "relaxed structure and formation energy", "method": {"name": "r²SCAN", "program": "dft", "known_error": "On compounds of Pa to Cm in our tests, with or without rVV10, it missed over 50 measured formation enthalpies by 0.07 to 0.08 eV per atom and 147 volumes by 2.2% on average."}, "notes": ["A learned potential took the relaxation's first steps, and DFT finished it. No distortion of lower symmetry was looked for, except any that an order of spins or orbitals brings, so the crystal may be unstable against one.", "The values with spin–orbit coupling rest on a further run, with no atom moved and the spins started along c. All the others leave it out. With Pa to Cm we haven't tested the coupling's effect on the formation energy against measurement, and it can differ much between functionals and between programs.", "The hull is built from a list of measured and predicted phases of these elements, in the same method. Most of those were relaxed by a learned potential and then loosely by DFT, which in a few left the potential's cell as it was.", "In our tests the cohesive energies of Th to Cm missed by up to 1 eV per atom.", "A label such as Li1 counts that element's sites, in the structure's order.", "The formation energy is relative to bcc Li, double hcp La, α-Np and F₂ molecules.", "Our list of phases has no other structure of this formula, so none was compared.", "A partly filled 5f shell has several states in r²SCAN, and a calculation can end in one that is up to 0.1 eV per atom above the lowest, with another gap and another ranking of the magnetic orders.", "The moments on neptunium are the spins alone, without the orbital moment, which opposes the spin and is usually as large or larger. The real moments on neptunium, and their order, may be quite different, or they may vanish.", "Neptunium has no stable isotope, so this crystal is radioactive.", "Its gap is called direct or indirect in the zone of the magnetic cell, which is twice as large as the crystal's primitive cell and folds its bands. r²SCAN puts the filled 5f levels of neptunium too high and the empty ones too low, so the real gap may be much wider than r²SCAN's, as it was by 1.5 to 2 eV in our tests of three dioxides.", "With spin–orbit coupling a gap in r²SCAN is usually too narrow, so it needn't be nearer the real one than the gap without.", "r²SCAN can choose the wrong magnetic order, or give one to a crystal that really has none."], "caution": "Some of these results are doubtful; see the notes after them.", "structure": {"cell": {"a": 5.301, "c": 11.578}, "sites": [["Li", "2a", 0, 0, 0], ["Li", "2c", 0, 0.5, 0.25], ["La", "2b", 0, 0, 0.5], ["Np", "2d", 0, 0.5, 0.75], ["F", "8g", 0.1507, 0.2716, 0.9193], ["F", "8g", 0.1541, 0.7721, 0.3296]], "relaxed_in": "r²SCAN", "before_relaxation": {"source": "a calculated one from the Alexandria database", "space_group": "I-4", "cell": {"a": 5.382, "c": 11.591}, "sites": [["Li", "2a", 0, 0, 0], ["Li", "2c", 0, 0.5, 0.25], ["La", "2b", 0, 0, 0.5], ["Np", "2d", 0, 0.5, 0.75], ["F", "8g", 0.1566, 0.273, 0.9179], ["F", "8g", 0.1604, 0.7734, 0.3309]]}}, "values": {"formation_energy_eV_per_atom": -3.917, "energy_above_hull_meV_per_atom": 49, "cohesive_energy_eV_per_atom": 5.46, "band_gap_eV": 2.06, "gap_is_direct": true, "least_direct_gap_eV": 2.06, "density_g_per_cm3": 5.53, "volume_Å3_per_atom": 13.55, "magnetic_order": "antiferromagnetic", "kind_of_order_is_decided_in_this_method": true, "net_moment_μB_per_formula_unit": 0.0, "formation_energy_with_spin_orbit_eV_per_atom": -3.896, "band_gap_with_spin_orbit_eV": 1.87, "dimensions_of_bonding": 3, "is_polar": false, "nearest_neighbours_Å": {"Li–F": 1.89, "Np–F": 2.38, "La–F": 2.4}, "neighbours": {"Li1": "4 F at 1.89 Å [LiF₄ tetrahedron, angles 104 to 121°]", "Li2": "4 F at 1.90 Å [LiF₄ tetrahedron, angles 104 to 122°]", "La": "8 F (4 at 2.40 and 4 at 2.45 Å) [LaF₈ triangular dodecahedron]", "Np": "8 F (4 at 2.38 and 4 at 2.44 Å) [NpF₈ triangular dodecahedron]", "F1": "1 Li at 1.89 Å, 1 La at 2.40 Å and 1 Np at 2.44 Å", "F2": "1 Li at 1.90 Å, 1 Np at 2.38 Å and 1 La at 2.45 Å"}, "shortest_distances_of_other_pairs_Å": {"Li–La": 3.75, "Li–Np": 3.75, "Li–Li": 3.92, "La–Np": 3.92}, "lowest_mixture_of_other_formulas": [{"formula": "LaF3", "space_group": "P-3c1", "share_of_atoms": 0.333, "formation_energy_eV_per_atom": -4.508, "structure_is_from": "the Materials Project"}, {"formula": "LiF", "space_group": "Fm-3m", "share_of_atoms": 0.333, "formation_energy_eV_per_atom": -3.171, "structure_is_from": "the Materials Project"}, {"formula": "NpF3", "space_group": "P6_3cm", "share_of_atoms": 0.333, "formation_energy_eV_per_atom": -4.219, "structure_is_by_analogy": true}], "energy_above_that_mixture_meV_per_atom": 49}, "notes_on_the_results": {"notes": ["Through its 4 F, each Li shares corners with 4 La and 4 Np. Through its 8 F, La shares edges with 4 Np, and corners with 8 Li. Through its 8 F, Np shares edges with 4 La, and corners with 8 Li.", "In its magnetic order, a distortion strains the crystal by up to 0.6% and shifts atoms by up to 0.02 Å, which is averaged out in the structure that is given."]}, "run_times": {"relaxation_and_ground_state": ["The learned potential PET-OMat, first guess at the structure, which DFT may not use (12 atoms): 11 s on 4 vCPUs (AMD EPYC).", "r²SCAN single point, 8 runs (spin-polarised): from 50 s (12 atoms, 72 k-points, light settings) to 2.2 min (12 atoms, 245 k-points) on 4 vCPUs (Intel Xeon), summing to 9.5 min.", "r²SCAN single point, 2 runs (24 atoms, spin-polarised): 28 s (36 k-points, light settings) and 4.0 min (140 k-points) on 16 vCPUs (Intel Xeon).", "r²SCAN relaxation, 2 runs (spin-polarised): 53 s (12 atoms, 75 k-points, 6 steps) and 4.2 min (24 atoms, 30 k-points, 7 steps) on 16 vCPUs (Intel Xeon).", "r²SCAN single point with band energies, 3 runs (24 atoms, spin-polarised): from 74 s (18 k-points, bands at 14 k-points) to 4.2 min (140 k-points, bands at 23 k-points) on 16 vCPUs, summing to 7.9 min.", "r²SCAN+SOC single point with band energies, 2 runs (24 atoms, 18 k-points): 4.1 min (bands at 14 k-points) and 26 min (with a search for the band edges over many further k-points) on 16 vCPUs (Intel Xeon).", "Together these used 13 vCPU-hours."]}}